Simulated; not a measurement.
{"formula": "Y5Ir4Ge10", "space_group": "P4/mbm", "property": "electric field gradients and quadrupole couplings", "method": {"name": "r²SCAN", "program": "dft", "known_error": "These runs use's own PAW data, which differ from the ground state's."}, "notes": ["The gradients are for atoms at rest. Vzz is the tensor's principal value of largest size. A coupling is the size of eQVzz/h, for the isotope's tabulated quadrupole moment Q (Stone, IAEA, INDC(NDS)-0833, 2021). A site's number counts its element's sites in the structure's order.", "Spin–orbit coupling is left out, which can move the gradients at and beside Ir. In our tests it moved some heavy elements' by next to nothing, and Bi's in Bi₂Se₃ by over half."], "caution": "Some of these results are doubtful; see the notes after them.", "structure": {"cell": {"a": 12.965, "c": 4.327}, "sites": [["Y", "2a", 0, 0, 0], ["Y", "4h", 0.1147, 0.6147, 0.5], ["Y", "4h", 0.3261, 0.8261, 0.5], ["Ir", "8i", 0.0201, 0.2451, 0], ["Ge", "4g", 0.4326, 0.9326, 0], ["Ge", "8i", 0.1635, 0.7994, 0], ["Ge", "8j", 0.0052, 0.1566, 0.5]], "relaxed_in": "r²SCAN", "starting_structure": "a calculated one from the Materials Project"}, "values": {"sites": {"Y1": {"Vzz_1e21_V_per_m2": 4.91, "asymmetry": 0.0}, "Y2": {"Vzz_1e21_V_per_m2": -2.86, "asymmetry": 0.71}, "Y3": {"Vzz_1e21_V_per_m2": 4.03, "asymmetry": 0.11}, "Ir": {"Vzz_1e21_V_per_m2": -9.14, "asymmetry": 0.81, "Vzz_axis": "at right angles to c", "isotope": "191Ir", "quadrupole_coupling_size_MHz": 180, "highest_NQR_line_MHz": 99.6}, "Ge1": {"Vzz_1e21_V_per_m2": -4.88, "asymmetry": 0.52, "isotope": "73Ge", "quadrupole_coupling_size_MHz": 23.1, "highest_NQR_line_MHz": 3.77}, "Ge2": {"Vzz_1e21_V_per_m2": -11.3, "asymmetry": 0.1, "isotope": "73Ge", "quadrupole_coupling_size_MHz": 53.6, "highest_NQR_line_MHz": 8.93}, "Ge3": {"Vzz_1e21_V_per_m2": 16.5, "asymmetry": 0.39, "isotope": "73Ge", "quadrupole_coupling_size_MHz": 78.4, "highest_NQR_line_MHz": 12.9}}}, "ground_state": {"method": "r²SCAN", "program": "dft", "energy_above_hull_meV_per_atom": 4, "magnetic_order": "none"}, "notes_on_the_results": {"notes": ["By Löwdin's projections in the DFT code, Ir's d orbitals hold 8.09 electrons, and dxy + dx²−y² − (dxz + dyz)/2 − dz² is −0.06, with z along the axis of Vzz. These counts move charge from anions to cations, so they compare only between sites with like neighbours, and to about 0.03 electron. A positive imbalance makes Vzz more positive, but uneven p orbitals, which aren't counted, often outweigh it.", "The gradient at Ir is less sure than the known error says.", "At Y1, Y2, Y3, Ge1, Ge2 and Ge3, a coarser mesh of k-points may change the gradient by up to a quarter, or by 0.04 × 10²¹ V/m² where it is small.", "Where the asymmetry is near 1, Vzz's sign and axis say little."]}, "run_times": {"this_property": ["r²SCAN single point with electric field gradients (38 atoms, 144 k-points): 2.4 min on 4 vCPUs (Intel Xeon).", "r²SCAN single point with electric field gradients on a coarser k-mesh as a check (38 atoms, 80 k-points): 2.4 min on 4 vCPUs (Intel Xeon).", "r²SCAN single point (38 atoms, 126 k-points): 67 s on 16 vCPUs (AMD EPYC).", "Together these used 37 vCPU-minutes."]}}